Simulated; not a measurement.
{"material": "amorphous SiO₂/largely crystalline HfO₂ with an oxide layer of 50% Ga and 50% Sr", "family": "dipole layers between amorphous silica and largely crystalline hafnia", "design": {"dopant": "Sr", "codopant": "Ga", "share": 50}, "added_cations_1e14_per_cm2": {"Ga": 3.63, "Sr": 3.63}, "method": "Learned potentials made this structure. NEP89 quenched the two films, and PET-MAD relaxed them, and then, with every mass set to 25 u, melted the middle of the stack at 5000 K, held it at 3200 K for 4.5 ps, cooled it to 1400 K in 9 ps and then to 100 K, and relaxed it. r²SCAN at 500 eV (PAW, Γ point, dipole correction) then relaxed it for up to 12 steps, towards 0.12 eV/Å. Atoms tagged 0 stayed where the potentials put them, and those tagged 2 moved as one body. The undoped stacks' and crystalline oxides' values were calculated beforehand in the DFT code, with the same PAW files. A threshold shift is the vacuum step of a blank, which is the same stack with a layer of HfO₂, less this stack's.", "check_against_measurements": "This method missed its check: for six elements, differences between mean shifts were 0.32 V off, where 0.25 was allowed and predicting no change gives 0.44. That supports a large change's direction, and not its size. The other quantities are unchecked. No measured shift was compared for Ga. Measured with Sr alone, in other stacks: the most negative of five caps of unknown dose (Kirsch et al., Applied Physics Letters, 2008), whose shifts were 0.25 to 0.6 V in size (Sivasubramani et al., VLSI Symposium 2007).", "limits": "There is no silicon channel, gate metal or fixed charge, and the layer was put at the interface by hand. The potentials have no explicit long-range electrostatics. PET-MAD's energies favour large dipoles more than r²SCAN's do, so it probably exaggerates differences between layers. The slab's free faces can set its gap. The melt's height is fixed by an assumed volume for each oxide, which the added thickness mostly repeats.", "note": "This is one small glass. Its step scatters from glass to glass by 0.6 to 1.2 V, depending on the layer, so only the mean of many is a prediction. A state's shares are as the DFT code divides it among the atoms, and another division would give other shares.", "zero_of_the_shifts": "The blank only adds HfO₂ to HfO₂, which should shift nothing, yet its vacuum step lies 0.26 ± 0.05 V from that of the stack with no layer, for an unknown cause. So the zero of these shifts is unsure by about that much, and those from the blank were mostly more negative than the measured ones.", "threshold_shift_of_all_cells_V": {"mean": -0.615, "standard_error": 0.08, "cells": 128, "mean_from_the_stack_with_no_layer": -0.35}, "r2SCAN": {"vacuum_step_hafnia_less_silica_eV": -1.994, "slab_gap_eV": 3.405, "highest_filled_state_shares": {"O": 0.95, "Si": 0.04, "Hf": 0.0, "Ga": 0.0, "Sr": 0.01}, "lowest_empty_state_shares": {"O": 0.41, "Si": 0.0, "Hf": 0.59, "Ga": 0.0, "Sr": 0.0}, "threshold_shift_V": 0.298, "largest_force_left_eV_per_angstrom": 0.076, "dopants": {"Ga": {"effective_coordination_number": 3.92, "oxygen_bond_angstrom": 1.839, "share_of_its_oxygens_on_Si": 0.31, "share_of_its_oxygens_on_Hf": 0.69}, "Sr": {"effective_coordination_number": 5.54, "oxygen_bond_angstrom": 2.539, "share_of_its_oxygens_on_Si": 0.43, "share_of_its_oxygens_on_Hf": 0.61}}, "Si_O_Si_bridges": 44, "oxygens_on_one_Si": 8, "O_O_bonds": 0}, "structure_from_the_learned_potentials": {"cell_angstrom": [10.5, 10.5, 29.0], "elements": "O O O O O Si Si O O O O O O O Si O O Si O O O Si Si Si Si O O Si O O O Si O Si O O O O O O O Si O O O Si O Si O O Si Si O O Si O Si O O Si Si O O O Si O Si O O Si O Si O O O O Hf Hf O Hf Hf O O O O O O O O Hf O O Hf Hf O Hf O Hf Hf O O O Hf O Hf Hf O Hf O Hf O O O O Hf O Hf Hf O Hf O Hf O Hf O O O O O O O O O O O O O O O Hf Hf Hf O O Ga Sr Ga O O O O Ga O O Sr O O Sr Sr O Ga O", "tags": "000100001100000111100001011101001111100100100110101111101101001110011110211212212211111222212122211111211222112122121222111211122212112221212112111111111111111111", "positions_angstrom": [[8.595, 2.858, 5.273], [7.49, 2.323, 7.583], [4.572, 2.184, 7.868], [5.123, 6.49, 11.601], [8.938, 7.068, 8.525], [7.246, 3.088, 6.174], [4.482, 1.883, 6.278], [7.182, 4.684, 6.457], [6.393, 2.031, 12.97], [4.303, 0.292, 9.719], [0.291, 10.341, 7.938], [3.583, 8.041, 5.821], [9.866, 8.601, 6.232], [5.073, 6.066, 6.385], [10.054, 2.414, 5.875], [8.421, 3.736, 12.376], [2.676, 5.773, 12.011], [4.362, 1.868, 9.426], [2.949, 2.416, 10.086], [5.875, 2.416, 5.594], [7.478, 7.368, 6.423], [3.532, 6.531, 6.425], [8.811, 2.454, 8.505], [5.684, 7.929, 11.061], [6.568, 6.095, 6.96], [8.777, 3.611, 9.602], [2.229, 9.19, 10.536], [2.615, 2.06, 11.646], [2.935, 6.519, 7.946], [3.67, 4.924, 9.773], [10.207, 0.818, 5.537], [3.209, 9.513, 6.409], [4.827, 4.103, 12.101], [9.51, 9.855, 11.998], [1.253, 5.979, 9.809], [1.68, 0.798, 11.84], [8.98, 1.133, 9.377], [2.65, 5.409, 5.612], [6.499, 6.269, 8.581], [5.623, 2.427, 10.302], [4.184, 0.282, 6.033], [2.167, 3.931, 6.153], [0.307, 6.779, 12.334], [8.343, 9.506, 8.05], [10.048, 2.59, 7.485], [7.764, 6.681, 9.57], [6.602, 10.243, 14.498], [9.527, 10.202, 8.947], [8.324, 5.741, 10.728], [0.786, 3.398, 5.449], [4.057, 5.272, 11.291], [1.924, 9.7, 12.077], [9.694, 9.485, 10.407], [4.608, 8.322, 9.963], [1.063, 5.757, 11.442], [2.064, 4.099, 7.787], [3.5, 9.408, 9.56], [3.051, 9.257, 13.099], [1.741, 9.798, 5.813], [9.068, 4.321, 11.04], [8.673, 8.107, 7.256], [3.147, 9.31, 8.011], [0.164, 4.389, 11.311], [2.636, 10.24, 16.118], [6.991, 8.955, 13.586], [3.262, 2.797, 5.748], [2.335, 5.307, 8.858], [7.143, 7.923, 10.412], [5.813, 8.826, 12.428], [5.369, 2.581, 11.909], [8.457, 8.925, 12.889], [0.245, 10.005, 6.348], [3.896, 2.755, 23.66], [3.233, 2.596, 15.553], [5.644, 1.745, 16.49], [1.454, 2.754, 23.721], [7.862, 0.632, 20.04], [2.603, 4.504, 23.295], [9.104, 8.004, 21.706], [9.656, 9.801, 17.952], [0.015, 6.253, 22.196], [9.144, 9.759, 23.656], [4.817, 6.781, 19.977], [8.72, 6.507, 16.528], [8.486, 9.507, 16.2], [2.303, 7.459, 15.43], [6.102, 4.058, 18.212], [9.144, 2.758, 23.659], [6.702, 2.756, 23.714], [2.602, 1.004, 23.294], [6.383, 1.006, 21.895], [8.175, 0.848, 18.045], [7.849, 4.506, 23.288], [1.036, 4.219, 18.934], [1.454, 9.752, 23.719], [0.017, 2.756, 22.19], [9.106, 1.012, 21.703], [7.344, 0.844, 16.099], [1.749, 1.552, 16.517], [6.35, 9.774, 20.073], [7.687, 6.292, 19.696], [4.079, 1.611, 12.259], [2.603, 8.003, 23.296], [0.722, 2.598, 20.13], [2.502, 5.756, 16.546], [5.265, 6.256, 22.186], [6.379, 4.506, 21.897], [7.85, 8.005, 23.288], [0.848, 6.336, 19.922], [4.496, 3.362, 17.226], [3.856, 1.006, 21.709], [9.864, 10.186, 19.972], [6.703, 6.256, 23.712], [3.896, 9.758, 23.666], [9.605, 6.638, 18.362], [3.854, 8.01, 21.709], [2.729, 7.523, 19.901], [7.852, 1.006, 23.286], [1.131, 1.005, 21.905], [0.018, 9.754, 22.19], [2.917, 4.504, 18.25], [7.512, 4.313, 19.528], [1.412, 4.945, 14.988], [5.265, 2.756, 22.187], [4.269, 4.979, 16.04], [8.321, 2.14, 15.038], [7.3, 2.493, 20.239], [1.129, 4.506, 21.909], [1.456, 6.253, 23.727], [3.899, 6.256, 23.663], [3.091, 1.829, 18.355], [6.704, 9.757, 23.714], [2.956, 7.435, 17.948], [2.407, 9.459, 19.847], [9.101, 4.512, 21.704], [3.852, 4.51, 21.706], [9.144, 6.255, 23.668], [8.507, 8.348, 18.702], [1.131, 8.0, 21.907], [1.869, 0.908, 19.616], [5.265, 9.757, 22.191], [6.444, 7.843, 19.329], [0.853, 0.41, 17.98], [6.381, 8.007, 21.897], [7.473, 7.859, 16.274], [9.687, 4.038, 15.972], [8.212, 2.132, 13.168], [0.351, 8.283, 17.396], [9.302, 4.523, 18.68], [6.785, 7.659, 14.541], [9.11, 0.862, 12.269], [2.123, 8.679, 16.829], [0.702, 2.072, 14.915], [6.096, 8.003, 17.431], [0.007, 7.555, 14.431], [0.425, 9.373, 12.677], [2.161, 3.279, 12.549], [4.137, 7.196, 13.894], [4.299, 0.569, 14.448], [0.704, 3.005, 17.442], [1.906, 3.343, 14.314], [0.646, 5.653, 17.416]]}, "structure_after_r2SCAN": {"cell_angstrom": [10.5, 10.5, 29.0], "elements": "O O O O O Si Si O O O O O O O Si O O Si O O O Si Si Si Si O O Si O O O Si O Si O O O O O O O Si O O O Si O Si O O Si Si O O Si O Si O O Si Si O O O Si O Si O O Si O Si O O O O Hf Hf O Hf Hf O O O O O O O O Hf O O Hf Hf O Hf O Hf Hf O O O Hf O Hf Hf O Hf O Hf O O O O Hf O Hf Hf O Hf O Hf O Hf O O O O O O O O O O O O O O O Hf Hf Hf O O Ga Sr Ga O O O O Ga O O Sr O O Sr Sr O Ga O", "tags": "000100001100000111100001011101001111100100100110101111101101001110011110211212212211111222212122211111211222112122121222111211122212112221212112111111111111111111", "positions_angstrom": [[8.595, 2.858, 5.273], [7.49, 2.323, 7.583], [4.572, 2.184, 7.868], [5.104, 6.464, 11.567], [8.938, 7.068, 8.525], [7.246, 3.088, 6.174], [4.482, 1.883, 6.278], [7.182, 4.684, 6.457], [6.332, 2.042, 12.932], [4.282, 0.265, 9.748], [0.291, 10.341, 7.938], [3.583, 8.041, 5.821], [9.866, 8.601, 6.232], [5.073, 6.066, 6.385], [10.054, 2.414, 5.875], [8.444, 3.728, 12.407], [2.639, 5.768, 11.996], [4.318, 1.839, 9.41], [2.875, 2.363, 10.022], [5.875, 2.416, 5.594], [7.478, 7.368, 6.423], [3.532, 6.531, 6.425], [8.811, 2.454, 8.505], [5.64, 7.898, 10.993], [6.568, 6.095, 6.96], [8.734, 3.612, 9.6], [2.186, 9.146, 10.514], [2.534, 2.025, 11.58], [2.935, 6.519, 7.946], [3.65, 4.892, 9.774], [10.207, 0.818, 5.537], [3.209, 9.513, 6.409], [4.755, 4.099, 12.133], [9.426, 9.823, 11.973], [1.246, 5.99, 9.792], [1.61, 0.756, 11.789], [8.991, 1.135, 9.378], [2.65, 5.409, 5.612], [6.499, 6.269, 8.581], [5.543, 2.445, 10.301], [4.184, 0.282, 6.033], [2.167, 3.931, 6.153], [0.269, 6.781, 12.298], [8.343, 9.506, 8.05], [10.048, 2.59, 7.485], [7.758, 6.682, 9.565], [6.422, 10.214, 14.39], [9.527, 10.202, 8.947], [8.277, 5.734, 10.74], [0.786, 3.398, 5.449], [4.023, 5.259, 11.286], [1.831, 9.658, 12.041], [9.661, 9.456, 10.392], [4.557, 8.261, 9.899], [1.031, 5.758, 11.415], [2.064, 4.099, 7.787], [3.471, 9.387, 9.558], [2.951, 9.216, 13.072], [1.741, 9.798, 5.813], [9.033, 4.317, 11.036], [8.673, 8.107, 7.256], [3.147, 9.31, 8.011], [0.129, 4.4, 11.269], [2.366, 10.144, 16.034], [6.848, 8.935, 13.49], [3.262, 2.797, 5.748], [2.335, 5.307, 8.858], [7.117, 7.928, 10.382], [5.71, 8.852, 12.31], [5.28, 2.578, 11.904], [8.35, 8.898, 12.854], [0.245, 10.005, 6.348], [3.541, 2.621, 23.522], [2.995, 2.496, 15.491], [5.418, 1.654, 16.402], [1.099, 2.62, 23.583], [7.529, 0.495, 19.901], [2.249, 4.369, 23.157], [8.749, 7.869, 21.568], [9.39, 9.681, 17.86], [-0.34, 6.119, 22.058], [8.79, 9.624, 23.518], [4.504, 6.664, 19.847], [8.464, 6.41, 16.388], [8.24, 9.409, 16.097], [2.088, 7.36, 15.323], [5.81, 3.929, 18.187], [8.789, 2.624, 23.521], [6.348, 2.621, 23.576], [2.248, 0.869, 23.156], [6.029, 0.872, 21.757], [7.909, 0.723, 17.942], [7.495, 4.371, 23.15], [0.726, 4.09, 18.79], [1.099, 9.618, 23.581], [-0.338, 2.621, 22.052], [8.751, 0.878, 21.565], [7.126, 0.783, 16.0], [1.468, 1.455, 16.396], [6.009, 9.64, 19.929], [7.37, 6.176, 19.575], [3.991, 1.606, 12.236], [2.248, 7.868, 23.158], [0.405, 2.475, 20.001], [2.254, 5.652, 16.444], [4.91, 6.122, 22.048], [6.024, 4.372, 21.759], [7.495, 7.87, 23.15], [0.528, 6.213, 19.8], [4.229, 3.262, 17.149], [3.501, 0.872, 21.571], [9.559, 10.024, 19.877], [6.348, 6.122, 23.574], [3.542, 9.624, 23.528], [9.313, 6.512, 18.229], [3.5, 7.875, 21.571], [2.4, 7.398, 19.776], [7.498, 0.872, 23.148], [0.777, 0.87, 21.767], [-0.336, 9.619, 22.052], [2.626, 4.389, 18.141], [7.251, 4.193, 19.465], [1.202, 4.837, 14.884], [4.911, 2.621, 22.049], [4.034, 4.884, 15.97], [8.162, 2.068, 15.0], [7.018, 2.355, 20.139], [0.775, 4.372, 21.771], [1.101, 6.119, 23.589], [3.544, 6.122, 23.525], [2.812, 1.724, 18.272], [6.349, 9.622, 23.576], [2.679, 7.331, 17.841], [2.084, 9.332, 19.732], [8.746, 4.377, 21.566], [3.497, 4.375, 21.568], [8.79, 6.12, 23.53], [8.204, 8.222, 18.561], [0.777, 7.866, 21.769], [1.58, 0.796, 19.511], [4.91, 9.622, 22.053], [6.137, 7.711, 19.174], [0.557, 0.34, 17.877], [6.026, 7.872, 21.759], [7.235, 7.773, 16.157], [9.462, 4.015, 15.754], [8.139, 2.097, 13.129], [0.085, 8.191, 17.255], [9.018, 4.422, 18.575], [6.605, 7.616, 14.404], [9.009, 0.824, 12.226], [1.869, 8.575, 16.718], [0.5, 1.968, 14.745], [5.809, 7.876, 17.268], [-0.236, 7.513, 14.37], [0.335, 9.358, 12.668], [2.061, 3.253, 12.458], [3.994, 7.143, 13.86], [4.093, 0.491, 14.411], [0.395, 2.908, 17.286], [1.722, 3.246, 14.206], [0.373, 5.549, 17.29]]}, "run_times": ["melt and quench of 2 cells with the learned potential PET-MAD, 64 runs (162 atoms): 2,303 to 5,479 s each on 4 vCPUs (AMD EPYC, Intel Xeon).", "r²SCAN relaxation, 128 runs (162 atoms): 106 to 926 s each on 16 vCPUs (AMD EPYC, Intel Xeon).", "HSE06 single point, 4 runs (162 atoms): 407 to 569 s each on 16 vCPUs (AMD EPYC)."]}